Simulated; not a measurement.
{"step": "CHCC* → CH* + C2*", "face": "RhAl(110)", "about": "Part of a network of reactions for the thermal atomic layer deposition of RhAl on itself. The slab was cut from the crystal at rev-vdW-DF2's lattice (a = 2.990 Å), and is 6.4 Å thick, with its lowest 50% of atoms held and Al and Rh outermost. In rev-vdW-DF2 it had the lowest surface energy of 8 endings of 5 low-index faces that aren't polar, each in its smallest cell, at chemical potentials midway between those of the film's equilibria with its two neighbouring solids. In rev-vdW-DF2's tests of this slab with Cl, CO and an adatom, a finer k-mesh than the energies' moved an energy of adsorption by up to 0.04 eV (2.3%), a wider cell (where the site was the same) by 0.009 eV (0.5%), and more held layers by 0.06 eV (3.7%), where the percentages are of those energies' mean size.", "method": "Plane-wave PAW DFT in our DFT code. rev-vdW-DF2 made the structures and vibrations, from starts that learned potentials proposed, and r²SCAN+rVV10, optB88-vdW and RPBE are single points on those structures. optB88-vdW is close kin to rev-vdW-DF2, so their agreement shows little, and RPBE has no dispersion, so it binds large fragments too weakly. A star marks what is adsorbed. Each fragment is alone in its cell on a clean face, where a film that grows is crowded and rough. Energies are electronic, with no zero-point energy unless they say so. The slab is Al32Rh32, with its lowest 32 atoms held, in a cell of 1.01 nm² by 22.5 Å, with a dipole correction. Its k-mesh is 2×2 shifted for structures and 3×3 for energies, which are extrapolated from a Gaussian smearing of 0.2 eV. Each energy had a search for lower electronic states. rev-vdW-DF2's also tested for a magnet, and the other methods have spin only where it found one. Wavenumbers are with the slab held still, so by the reduced mass the stretch of a bond to one of its atoms is too low, by up to about half where that atom is much the lighter. Reactants and products are each at their lowest found, and apart, from runs that aren't among those timed here. Atoms count as bonded within 1.22 times the sum of their covalent radii plus 0.1 Å, and hollows of different stacking aren't told apart.", "search": "The learned potential PET-MAD began 18 scans and 40 guesses with the bonds half made, and refined the lowest, which it also tried at 24 other places. Another learned potential climbed from 32 copies of the lowest tops. DFT tried 3 of the lowest paths, and a lower one may exist. Moves between sites and conformers are taken to be faster than the step. One calculator jumped between all these structures, which is the likely cause of any warning on its trajectory's energy.", "known_errors": ["Against 15 barriers of small molecules on Ru, Rh, Ir and NiAl, derived from measurements (three are those of functionals that match molecular beams, one of them RPBE), the mean absolute error was 0.41 eV (46% of the mean size) in rev-vdW-DF2, 0.50 (55%) in r²SCAN+rVV10, 0.35 (39%) in optB88-vdW and 0.16 (18%) in RPBE. On average rev-vdW-DF2 put the 7 from the gas 0.56 eV (77%) too low, the 5 splittings on the surface 0.29 eV (31%) too low and the 3 recombinations 0.28 eV (22%) too high. In rev-vdW-DF2, 29 differences between them of over 0.2 eV (0.87 on average) were 58% off, and 86% had the right sign. So rev-vdW-DF2 missed our pass mark (0.2 eV and 25%, with differences under 50% off and 85% right in sign). RPBE met it. Trends between faces are barely tested. No measured case had a halogen, a precursor or a large ligand, or was on Mo or a silicide.", "A random 162 steps were searched again on PET-MAD alone, about three times as hard and from another seed. In rev-vdW-DF2 its top was over 0.1 eV lower (about 14% of a typical barrier) in 24, and that much higher in 11. Only 10 of the lower ones were converged saddles that lead to the products, and those were at most 0.5 eV lower.", "As a test of the program alone, VASP made r²SCAN+rVV10 single points on the same structures for 1099 steps of smaller fragments without spin. Its barriers differed from our DFT code's by a mean 0.004 eV (0.6% of their mean size), and by at most 0.03."], "outcome": "The top is a saddle that was converged on DFT's forces, with a negative curvature along its mode. DFT relaxations from its two sides gave the structures before and after it. Those could stop at 0.05 eV/Å, so either may be a shelf and no true minimum.", "top_above_the_reactants_eV": {"rev-vdW-DF2": 1.34, "r²SCAN+rVV10": 1.37, "optB88-vdW": 1.44, "RPBE": 1.35, "range": "0.10 eV, 7% of their mean size (0.10 eV without RPBE)"}, "reaction_energy_eV": {"rev-vdW-DF2": 0.23, "r²SCAN+rVV10": 0.1, "optB88-vdW": 0.21, "RPBE": 0.3, "range": "0.20 eV, 95% of their mean size (0.13 eV without RPBE)", "signs": "agree"}, "rates": {"about": "By transition-state theory, at kT/h over the highest in free energy of the top and the two sides, with no tunnelling, diffusion or count of equivalent paths. Where two fragments meet, a constant is per site, and is to be multiplied by both coverages. The adsorbate's atoms vibrate harmonically on a rigid slab, with imaginary modes and those under 50 cm⁻¹ raised to that, which understates the entropy of what is loosely bound.", "°C": [200, 300, 400], "forward": {"rev-vdW-DF2_zero_point_change_to_the_top_eV": -0.07, "rev-vdW-DF2_prefactor_over_the_top_at_300_°C_per_s": "6.5e+12", "log10_rate_constant_per_s": {"rev-vdW-DF2": [-0.7, 1.7, 3.4], "r²SCAN+rVV10": [-1.0, 1.4, 3.2], "optB88-vdW": [-1.8, 0.8, 2.6], "RPBE": [-0.8, 1.6, 3.3], "range": [1.1, 0.9, 0.8], "range_without_RPBE": [1.1, 0.9, 0.8]}}, "backward": {"rev-vdW-DF2_zero_point_change_to_the_top_eV": -0.02, "rev-vdW-DF2_prefactor_over_the_top_at_300_°C_per_s": "8.7e+12", "log10_rate_constant_per_s": {"rev-vdW-DF2": [1.3, 3.4, 4.8], "r²SCAN+rVV10": [-0.4, 2.0, 3.6], "optB88-vdW": [0.0, 2.3, 3.9], "RPBE": [1.9, 3.9, 5.3], "range": [2.3, 1.9, 1.7], "range_without_RPBE": [1.7, 1.4, 1.2]}}}, "in_rev-vdW-DF2": {"apart": {"CHCC*": "C to 1 Al and 2 Rh; C to 1 Al and 1 Rh (×2)", "CH*": "C to 2 Al and 2 Rh", "C2*": "C to 2 Al and 1 Rh (×2)"}, "along_the_path": {"before": {"eV_against_the_top_on_the_structures_mesh": -1.25, "parting_C2–C3_Å": 1.38, "bonded": "C to 2 Al and 1 Rh; C to 1 Al and 1 Rh; C to 2 Rh"}, "top": {"eV_against_the_top_on_the_structures_mesh": 0.0, "parting_C2–C3_Å": 2.03, "bonded": "C to 2 Al and 1 Rh (×2); C to 1 Al and 2 Rh"}, "after": {"eV_against_the_top_on_the_structures_mesh": -0.68, "parting_C2–C3_Å": 2.88, "bonded": "C to 2 Al and 1 Rh (×2); C to 1 Al and 2 Rh"}}, "at_the_top": {"bonds_to_the_slab_Å": {"C1–Rh(s)": [2.02], "C1–Al(s)": [2.11, 2.2], "C2–Rh(s)": [2.05], "C2–Al(s)": [2.23, 2.31], "C3–Rh(s)": [1.97, 2.05], "C3–Al(s)": [2.52]}, "own_bonds_Å": {"C1–C2": 1.3, "C3–H4": 1.09}, "bader_charge_e": -1.72, "bader_charges_e": {"C1": -0.77, "C2": -0.57, "C3": -0.48, "H4": 0.1}, "work_function_eV": {"clean": 5.05, "with_it": 4.89}, "d_band_centre_of_the_bonded_atoms_when_clean_eV": -1.61, "largest_move_of_a_slab_atom_Å": 0.22, "wavenumbers_cm-1": "447i 210 341 394 402 440 458 554 635 886 1542 3049", "structure_Å": "C1 0.00 0.00 1.20; C2 -1.04 0.78 1.32; C3 -1.44 2.77 1.35; H4 -1.54 2.80 2.44; Al(s) 0.49 1.58 -0.10; Al(s) -1.49 -1.02 -0.05; Rh(s) 1.21 -0.98 -0.09; Rh(s) -2.36 1.57 -0.03; Al(s) -3.25 4.00 0.08; Rh(s) -0.62 3.84 -0.09"}}, "run_times": ["a search for a fragment's poses with the learned potential PET-MAD (68 atoms): 273 s on 16 vCPUs (Intel Xeon).", "a search for a step's saddles with the learned potential PET-MAD (68 atoms): 336 s on 16 vCPUs (Intel Xeon).", "rev-vdW-DF2 search for a saddle and its ends in our DFT code, with the learned potential PET-MAD choosing the steps (68 atoms): 340 s on 16 vCPUs (AMD EPYC).", "rev-vdW-DF2 relaxation of a slab in our DFT code (64 atoms): 21 s on 16 vCPUs (AMD EPYC).", "rev-vdW-DF2 single point on a slab in our DFT code, with a search for lower electronic states, 3 runs (64 to 68 atoms): 12 to 200 s each on 16 vCPUs (AMD EPYC, Intel Xeon).", "r²SCAN+rVV10 single point on a slab in our DFT code, with a search for lower electronic states, 2 runs (64 to 68 atoms): 55 to 125 s each on 16 vCPUs (AMD EPYC, Intel Xeon).", "optB88-vdW single point on a slab in our DFT code, with a search for lower electronic states, 2 runs (64 to 68 atoms): 19 to 29 s each on 16 vCPUs (AMD EPYC).", "RPBE single point on a slab in our DFT code, with a search for lower electronic states, 2 runs (64 to 68 atoms): 15 to 16 s each on 16 vCPUs (AMD EPYC).", "searches for saddles and their ends with a learned potential, and not DFT (68 atoms): 17 s on one shared H100.", "rev-vdW-DF2 force constants of an adsorbate by finite differences in our DFT code (68 atoms): 608 s on 16 vCPUs (Intel Xeon)."]}